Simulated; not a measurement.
{"formula": "La3Al4Si4", "space_group": "Immm", "property": "relaxed structure and formation energy", "method": {"name": "r²SCAN", "program": "dft", "known_error": "On alloys and other crystals with few anions or none in our tests, it missed measured formation enthalpies by 0.05 eV per atom and volumes by 1.5% on average. Its competing phases and elements may have used any of our builds. Put on one zero, their energies agreed within 0.13 meV per atom in nine of ten, but about one magnetic run in fifty ended in another state."}, "notes": ["The hull is built from a list of measured and predicted phases of these elements, in the same method. Most of those were relaxed by a learned potential and then loosely by DFT, which in a few left the potential's cell as it was.", "The states at the Fermi level are averaged over about 0.1 eV.", "A label such as La1 counts that element's sites, in the structure's order.", "The formation energy is relative to double hcp La, fcc Al and diamond Si.", "Our list of phases has no other structure of this formula, so none was compared."], "structure": {"cell": {"a": 4.203, "b": 4.38, "c": 25.55}, "sites": [["La", "2a", 0, 0, 0], ["La", "4j", 0.5, 0, 0.143], ["Al", "4i", 0, 0, 0.2492], ["Al", "4j", 0.5, 0, 0.4045], ["Si", "4i", 0, 0, 0.453], ["Si", "4j", 0.5, 0, 0.306]], "relaxed_in": "r²SCAN", "before_relaxation": {"source": "a calculated one from the Alexandria database", "space_group": "C2/m", "cell": {"a": 26.292, "b": 4.196, "c": 4.302, "beta": 98.47}, "sites": [["La", "2a", 0, 0, 0], ["La", "4i", 0.3565, 0, 0.8715], ["Al", "4i", 0.0948, 0, 0.5846], ["Al", "4i", 0.2495, 0, 0.2431], ["Si", "4i", 0.192, 0, 0.6857], ["Si", "4i", 0.4536, 0, 0.4596]]}}, "values": {"formation_energy_eV_per_atom": -0.547, "energy_above_hull_meV_per_atom": 68, "cohesive_energy_eV_per_atom": 4.62, "band_gap_eV": 0.0, "states_at_fermi_level_per_eV_per_atom": 0.52, "unenhanced_sommerfeld_coefficient_mJ_per_K2_per_mol_of_atoms": 1.23, "density_g_per_cm3": 4.5, "volume_Å3_per_atom": 21.38, "magnetic_order": "none", "dimensions_of_bonding": 3, "is_polar": false, "nearest_neighbours_Å": {"Si–Si": 2.4, "Al–Si": 2.44, "La–Si": 3.26, "La–Al": 3.27}, "neighbours": {"La1": "8 Si at 3.26 Å and 4 Al at 3.28 Å", "La2": "8 Al (4 at 3.27, 2 at 3.43 and 2 at 3.52 Å) and 6 Si (2 at 3.29 and 4 at 3.30 Å)", "Al1": "4 Si (2 at 2.55 and 2 at 2.61 Å), 4 Al at 3.04 Å and 4 La (2 at 3.43 and 2 at 3.52 Å)", "Al2": "3 Si (2 at 2.44 and 1 at 2.52 Å) and 6 La (4 at 3.27 and 2 at 3.28 Å)", "Si1": "1 Si at 2.40 Å, 2 Al at 2.44 Å and 6 La (4 at 3.26 and 2 at 3.29 Å)", "Si2": "5 Al (1 at 2.52, 2 at 2.55 and 2 at 2.61 Å) and 4 La at 3.30 Å"}, "lowest_mixture_of_other_formulas": [{"formula": "LaAlSi", "space_group": "I4_1md", "share_of_atoms": 0.545, "formation_energy_eV_per_atom": -0.745, "structure_is_from": "the Materials Project"}, {"formula": "LaAl2Si2", "space_group": "P-3m1", "share_of_atoms": 0.455, "formation_energy_eV_per_atom": -0.459, "structure_is_from": "the Materials Project"}], "energy_above_that_mixture_meV_per_atom": 68}, "notes_on_the_results": {"notes": ["DFT reaches this structure both by itself and after a learned potential has taken the relaxation's first steps. No distortion of lower symmetry was looked for, except any that an order of spins or orbitals brings, so the crystal may be unstable against one.", "The crystal's relaxation began in space group C2/m with 11 atoms in the primitive cell, and ended within 0.03 Å of the higher symmetry of space group Immm.", "The relaxed crystal is itself among the listed phases, one from Alexandria.", "No lower state came from starting with parallel or opposed spins."]}, "run_times": {"relaxation_and_ground_state": ["The learned potential PET-MAD, first guess at the structure, which DFT may not use (11 atoms): 13 s on 4 vCPUs (AMD EPYC).", "r²SCAN single point, 4 runs (11 atoms): from 14 s (144 k-points, light settings) to 18 s (49 k-points, spin-polarised) on 4 vCPUs (AMD EPYC), summing to 61 s.", "r²SCAN single point, 7 runs (spin-polarised, light settings): from 6 s (11 atoms, 144 k-points) to 14 s (22 atoms, 80 k-points) on 16 vCPUs (AMD EPYC), summing to 80 s.", "r²SCAN relaxation, 3 runs (11 atoms): from 11 s (81 k-points, 5 steps) to 17 s (400 k-points, 5 steps) on 16 vCPUs (AMD EPYC), summing to 44 s.", "r²SCAN single point with band energies (11 atoms, 200 k-points, bands at 264 k-points): 12 s on 16 vCPUs (AMD EPYC).", "Together these used 41 vCPU-minutes."]}}